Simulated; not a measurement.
{"film": "amorphous In–Zn oxide (In:Zn = 1:5)", "defect": "one added H", "method": "Plane-wave PAW DFT in VASP 6.6.1, with the potentials In_d, Ga_d_GW, Zn, O and H, at 450 eV, in a periodic amorphous cell of about 72 metal atoms, made self-consistent at the one k-point (¼, ¼, ¼). Each run begins with a rough one in PBEsol, which in a charged cell gives a BRMIX warning, as it starts from neutral atoms. Every run is a single point at a structure that r²SCAN relaxed in our DFT code, in a cell that a learned potential had quenched. A defect's structure is a minimum from a search about one site. It needn't be the lowest there, nor its charge the stable one. The cell has one defect for about 100 O, and a uniform background cancels any charge. Its O are matched to the perfect film's by the least movement, which also names any vacant site, and a distance from the defect is from the nearest of that site and its H. The O K edge is the absorption of X-rays by one O's 1s electron, in the dipole approximation, as the mean of three polarisations. The cell is made self-consistent, without spin, with a whole 1s electron or half of one taken from that O and from the cell, in the meta-GGA r²SCAN or LAK. With that density held, the empty levels are found at four special k-points. A line's energy is its level, plus the cost in total energy of the whole hole in the same functional, plus one constant for each method, which puts crystalline ZnO's highest peak at 537.6 eV, the median of seven published spectra, which span 1.1 eV. Lines are Gaussians, 1 eV wide at half height, and there are no vibrations or excitations of a second electron. Everything is for 528 to 548 eV. The edge is where the cross-section first reaches 0.25 Mb, the mean energy is weighted by it, and a peak is a maximum that stands out by 3% of the highest. An initial-state shift is the depth of r²SCAN's 1s level with no hole, less the mean in the perfect cell. For that, the levels of the half of the atoms that lie furthest from the defect are aligned with the perfect cell's. The O is the hydroxyl's, or at a vacancy the one within 4 Å whose level the vacancy changes most, up or down. It's compared with the O at the same site of the perfect film. A film's spectrum would be the mean over all its O. The initial-state shifts aren't corrected for the charged defect's periodic images or background. In, Ga and Zn count as bonded to O within 2.65, 2.35 and 2.5 Å, and to H within 2.45, 2.2 and 2.25, and H to O within 1.3.", "film's_making": "The film is modelled by 6 cubic, periodic and stoichiometric cells of 150 atoms, with no surface and no hydrogen of their own. A learned potential cooled each from a melt, at 30 K/ps from 1,900 to 700 K, at no pressure. Most compositions were cooled more slowly, but those like this one then tend to crystallise. 2 more of this film's cells were dropped for beginning to crystallise. r²SCAN relaxed the cells to zero pressure, though a cube keeps a shear stress of about 1 GPa, and aged them: it put a vacancy (neutral, and +2) or a proton at each O, or a hydride beside each metal atom, relaxed, undid that and relaxed again, and kept any form that was over 0.04 eV lower with no O–O or metal–metal bond. A wider search can still find lower ones. A sputtered or ALD film isn't made so, and its structure may differ.", "known_errors": "At three sites in r²SCAN with a whole hole, a 3×3×3 mesh in place of the four k-points changed the cross-section by 1% on average, and moved the edge and peaks by at most 0.1 eV, though a faint peak can come or go. No larger cell was tried, and no second code has repeated a spectrum.", "lab_check": "Six measured peaks of crystalline β-Ga₂O₃, In₂O₃ and Mg(OH)₂ were compared with our nearest ones. On the scale that we had fixed beforehand, from the highest peaks of ZnO and MgO, r²SCAN's with a whole hole were 1.0 eV off on average, or 30% of the peaks' spacing, which misses our bar of 15%. That matched different peaks of MgO, so after seeing the spectra we set the scale here on ZnO alone. On it the miss is 0.5 eV (15%) with a whole hole in either functional, which is no fresh test. Half a hole does as well on the oxides, but gives no separate first peak in the hydroxide. The heights weren't checked, and we found no measured spectrum of a film like these or of a defect.", "series": "O K edges: added H atoms in amorphous In–Zn oxide (In:Zn = 1:5)", "cell": {"name": "cell 3, site 88, from a later search", "atoms_with_no_defect": "In12 Zn60 O78", "side_Å": 12.24, "film's_density_g/cm³": 5.92}, "charge": "+1", "hydrogen_is": "a hydroxyl", "atoms_within_4_Å_of_the_defect_or_described_below,_by_their_numbers_in_this_cell,_xyz_in_Å": "H 150: 0.00 0.00 0.00; O 126: 0.01 -0.63 -0.79; O 123: -0.08 1.24 1.05; Zn 26: -1.10 1.95 -0.46; Zn 59: 1.01 -2.21 -0.24; Zn 55: 0.24 0.35 -2.72; Zn 42: -1.58 -1.88 -1.25; Zn 45: -0.80 0.49 2.69; Zn 16: 1.61 2.15 1.28; O 113: -1.40 1.32 -2.52; O 95: -2.37 -0.53 2.06; Zn 22: -3.27 -0.21 0.36; O 136: 2.89 1.82 -0.22; O 146: -2.99 1.74 0.00; O 103: -0.47 -3.42 -0.91; O 79: 2.92 -0.93 1.97; O 106: 1.02 -3.14 1.58; O 127: 1.59 -0.79 -3.35; Zn 14: 3.75 0.14 0.55; O 143: -3.08 -2.23 -0.13; O 91: -0.57 3.63 -1.24; O 114: 0.36 -0.76 3.79; O 130: 2.74 -2.84 -0.47", "O": "atom 126", "is": "a hydroxyl's O", "neighbours_(and_how_many_O_each_metal_has)": "Zn at 1.95 Å (4 O), Zn at 2.07 Å (4 O), Zn at 2.17 Å (4 O); H at 1.011 Å", "from_the_defect_Å": 1.01, "in_the_perfect_film": "Zn at 1.96 Å (4 O), Zn at 2.01 Å (4 O), Zn at 2.06 Å (4 O), Zn at 2.08 Å (5 O)", "moved_from_there_Å": 0.25, "initial-state_shift_in_r²SCAN_eV": 0.81, "of_which_the_change_from_the_perfect_film_eV": 0.83, "absorption_in_the_perfect_film": {"cross-section_in_Mb_at_every_0.5_eV_from_528_eV": {"r²SCAN, whole hole": "0.00 0.00 0.00 0.00 0.00 0.02 0.06 0.17 0.34 0.60 0.92 1.25 1.27 0.95 0.76 0.71 0.74 0.76 0.68 0.58 0.55 0.55 0.52 0.50 0.48 0.43 0.43 0.47 0.48 0.46 0.45 0.43 0.42 0.44 0.42 0.37 0.37 0.38 0.36 0.32 0.32", "r²SCAN, half a hole": "0.00 0.00 0.00 0.00 0.02 0.06 0.13 0.23 0.37 0.53 0.80 1.19 1.31 1.12 0.94 0.90 0.96 0.94 0.83 0.76 0.72 0.67 0.64 0.65 0.59 0.54 0.56 0.60 0.58 0.55 0.52 0.52 0.53 0.51 0.44 0.44 0.45 0.43 0.39 0.37 0.39", "LAK, whole hole": "0.00 0.00 0.00 0.00 0.00 0.02 0.08 0.20 0.40 0.69 1.03 1.26 1.14 0.84 0.71 0.68 0.72 0.72 0.64 0.56 0.54 0.54 0.52 0.49 0.46 0.41 0.40 0.44 0.46 0.45 0.44 0.42 0.41 0.42 0.41 0.36 0.36 0.37 0.35 0.31 0.31"}, "peaks_in_eV_(and_Mb)": {"r²SCAN, whole hole": "533.8 (1.32), 536.3 (0.76), 541.9 (0.48)", "r²SCAN, half a hole": "533.9 (1.33), 536.1 (0.97), 541.6 (0.60)", "LAK, whole hole": "533.6 (1.27), 536.2 (0.74), 541.9 (0.46)"}, "edge_eV": {"r²SCAN, whole hole": 531.76, "r²SCAN, half a hole": 531.59, "LAK, whole hole": 531.65}, "mean_energy_eV": {"r²SCAN, whole hole": 538.38, "r²SCAN, half a hole": 538.53, "LAK, whole hole": 538.29}}, "absorption_with_the_defect": {"cross-section_in_Mb_at_every_0.5_eV_from_528_eV": {"r²SCAN, whole hole": "0.00 0.00 0.00 0.00 0.00 0.00 0.00 0.00 0.01 0.05 0.14 0.29 0.50 0.74 1.00 1.06 0.88 0.72 0.67 0.70 0.70 0.87 1.36 1.53 1.14 0.74 0.61 0.57 0.51 0.50 0.53 0.52 0.50 0.47 0.43 0.39 0.38 0.37 0.34 0.33 0.32", "r²SCAN, half a hole": "0.00 0.00 0.00 0.00 0.00 0.00 0.00 0.01 0.04 0.10 0.18 0.29 0.40 0.58 0.88 1.04 0.96 0.81 0.77 0.78 0.64 0.52 0.59 0.91 1.25 1.25 1.22 1.11 0.86 0.79 0.80 0.78 0.70 0.61 0.53 0.50 0.48 0.44 0.41 0.38 0.35", "LAK, whole hole": "0.00 0.00 0.00 0.00 0.00 0.00 0.00 0.00 0.01 0.05 0.14 0.30 0.54 0.79 1.00 1.03 0.86 0.72 0.65 0.68 0.69 0.86 1.35 1.48 1.09 0.72 0.56 0.54 0.49 0.48 0.51 0.51 0.49 0.46 0.44 0.39 0.38 0.37 0.34 0.33 0.31"}, "peaks_in_eV_(and_Mb)": {"r²SCAN, whole hole": "535.3 (1.08), 539.4 (1.55)", "r²SCAN, half a hole": "535.5 (1.04), 540.2 (1.28)", "LAK, whole hole": "535.3 (1.05), 539.3 (1.52)"}, "edge_eV": {"r²SCAN, whole hole": 533.4, "r²SCAN, half a hole": 533.32, "LAK, whole hole": 533.38}, "mean_energy_eV": {"r²SCAN, whole hole": 539.59, "r²SCAN, half a hole": 540.15, "LAK, whole hole": 539.56}}, "change_from_the_perfect_film_eV": {"edge": {"r²SCAN, whole hole": 1.64, "r²SCAN, half a hole": 1.73, "LAK, whole hole": 1.73}, "mean energy": {"r²SCAN, whole hole": 1.21, "r²SCAN, half a hole": 1.62, "LAK, whole hole": 1.28}}, "run_times": ["r²SCAN ground state, with core levels and field gradients, in VASP, 2 runs (150 to 151 atoms): 358 to 383 s each on 16 vCPUs (AMD EPYC).", "r²SCAN single point with a core hole, and its absorption at that density, in VASP, 2 runs (150 to 151 atoms): 1,136 to 1,462 s each on 16 vCPUs (AMD EPYC, Intel Xeon).", "r²SCAN single point with half a core hole, and its absorption at that density, in VASP, 2 runs (150 to 151 atoms): 1,058 to 1,537 s each on 16 vCPUs (AMD EPYC, Intel Xeon).", "LAK single point with a core hole, and its absorption at that density, in VASP, 2 runs (150 to 151 atoms): 1,531 to 1,577 s each on 16 vCPUs (AMD EPYC, Intel Xeon).", "LAK ground state, with core levels and field gradients, in VASP, 2 runs (150 to 151 atoms): 399 to 459 s each on 16 vCPUs (AMD EPYC, Intel Xeon)."]}